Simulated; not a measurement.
{"series": "A free film of monoclinic (P2₁/c) HfO2 with (-111) faces, 8 layers of cations thick, bare", "what_changes": "the strain", "about": "These values are gathered from the members' own records, and the series may have further members that aren't given here. A pair of members is compared in the methods that have both. The methods disagree on it if two put it in opposite orders, each by more than any stated margin, and it's otherwise too close to tell if one is within that margin. Signs are counted likewise. A percentage is null where the mean size is within the margin. Agreement between methods doesn't show that they're right.", "quantities": [{"quantity": "the mean surface energy of its two faces, in J/m²", "methods_and_checks": ["Single points, in VASP unless another code is named, on r²SCAN+rVV10 structures that the learned potential PET-MAD searched, at 0 K with static nuclei. One-shot HSE06 is HSE06's energy and levels on r²SCAN+rVV10's orbitals, without self-consistency. r²SCAN+rVV10's bare surface energies, as means over Wulff shapes, against 17 measured on oxides, nearly all by calorimetry on powders: 28% off on average (our mark is 25%), and 7 are too large in size; the changes between them are 79% off (mark 50%), and 37 of 49 go the right way. This missed our marks. The measurements disagree too: monoclinic ZrO2 has 3.45 J/m² by its heat of solution (Radha et al., 2009), and 1.93 by that of adsorbing water (Drazin and Castro, 2015). r²SCAN+rVV10's shifts of the outer atoms, against 18 from diffraction on TiO2, Al2O3, MgO and ZnO: 64% off on average (our mark is 40%), and 12 are too large in size; 16 of 18 have the right sign. This missed our marks. A search with twice the effort, from another seed, found a lower form, by over 0.02 J/m², in 0 of 40 bare films that keep their phase. The largest gain was 0.00 J/m², or 0% of their mean surface energy. The records give the forms so found, but a film with no such start may have missed as much."], "members": [{"member": "at its crystal's own lattice", "r²SCAN+rVV10": 1.504, "r²SCAN": 1.261, "PBEsol": 1.177, "LDA": 1.394, "one-shot HSE06": 1.129}, {"member": "with its lattice free", "r²SCAN+rVV10": 1.484, "r²SCAN": 1.256, "PBEsol": 1.155, "LDA": 1.325, "one-shot HSE06": 1.111}], "agreement": {"margin": 0.02, "all methods": {"on_each_member's_sign": {"agree": 2, "disagree": 0}, "on_each_pair's_order": {"agree": 0, "disagree": 0, "too_close_to_tell": 1}}, "r²SCAN against r²SCAN+rVV10": {"on_each_member's_sign": {"agree": 2, "disagree": 0}, "on_each_pair's_order": {"agree": 0, "disagree": 0, "too_close_to_tell": 1}, "mean_difference": -0.236, "mean_absolute_difference_as_percent_of_the_mean_size": 15.8, "mean_absolute_difference_in_changes_between_members_as_percent_of_their_mean_size": 75.0}, "PBEsol against r²SCAN+rVV10": {"on_each_member's_sign": {"agree": 2, "disagree": 0}, "on_each_pair's_order": {"agree": 0, "disagree": 0, "too_close_to_tell": 1}, "mean_difference": -0.328, "mean_absolute_difference_as_percent_of_the_mean_size": 22.0, "mean_absolute_difference_in_changes_between_members_as_percent_of_their_mean_size": 10.0}, "LDA against r²SCAN+rVV10": {"on_each_member's_sign": {"agree": 2, "disagree": 0}, "on_each_pair's_order": {"agree": 0, "disagree": 0, "too_close_to_tell": 1}, "mean_difference": -0.135, "mean_absolute_difference_as_percent_of_the_mean_size": 9.0, "mean_absolute_difference_in_changes_between_members_as_percent_of_their_mean_size": 245.0}, "one-shot HSE06 against r²SCAN+rVV10": {"on_each_member's_sign": {"agree": 2, "disagree": 0}, "on_each_pair's_order": {"agree": 0, "disagree": 0, "too_close_to_tell": 1}, "mean_difference": -0.374, "mean_absolute_difference_as_percent_of_the_mean_size": 25.0, "mean_absolute_difference_in_changes_between_members_as_percent_of_their_mean_size": 10.0}}}, {"quantity": "the film's energy over the compound's usual crystal, in meV per cation", "methods_and_checks": ["Single points, in VASP unless another code is named, on r²SCAN+rVV10 structures that the learned potential PET-MAD searched, at 0 K with static nuclei. One-shot HSE06 is HSE06's energy and levels on r²SCAN+rVV10's orbitals, without self-consistency. r²SCAN+rVV10's bare surface energies, as means over Wulff shapes, against 17 measured on oxides, nearly all by calorimetry on powders: 28% off on average (our mark is 25%), and 7 are too large in size; the changes between them are 79% off (mark 50%), and 37 of 49 go the right way. This missed our marks. The measurements disagree too: monoclinic ZrO2 has 3.45 J/m² by its heat of solution (Radha et al., 2009), and 1.93 by that of adsorbing water (Drazin and Castro, 2015). r²SCAN+rVV10's shifts of the outer atoms, against 18 from diffraction on TiO2, Al2O3, MgO and ZnO: 64% off on average (our mark is 40%), and 12 are too large in size; 16 of 18 have the right sign. This missed our marks. A search with twice the effort, from another seed, found a lower form, by over 0.02 J/m², in 0 of 40 bare films that keep their phase. The largest gain was 0.00 J/m², or 0% of their mean surface energy. The records give the forms so found, but a film with no such start may have missed as much."], "members": [{"member": "at its crystal's own lattice", "r²SCAN+rVV10": 255.6, "r²SCAN": 214.2, "PBEsol": 199.9, "LDA": 236.9, "one-shot HSE06": 191.8}, {"member": "with its lattice free", "r²SCAN+rVV10": 252.1, "r²SCAN": 213.5, "PBEsol": 196.3, "LDA": 225.1, "one-shot HSE06": 188.7}], "agreement": {"margin": 3.0, "all methods": {"on_each_member's_sign": {"agree": 2, "disagree": 0}, "on_each_pair's_order": {"agree": 0, "disagree": 0, "too_close_to_tell": 1}}, "r²SCAN against r²SCAN+rVV10": {"on_each_member's_sign": {"agree": 2, "disagree": 0}, "on_each_pair's_order": {"agree": 0, "disagree": 0, "too_close_to_tell": 1}, "mean_difference": -40.0, "mean_absolute_difference_as_percent_of_the_mean_size": 15.8, "mean_absolute_difference_in_changes_between_members_as_percent_of_their_mean_size": 80.0}, "PBEsol against r²SCAN+rVV10": {"on_each_member's_sign": {"agree": 2, "disagree": 0}, "on_each_pair's_order": {"agree": 1, "disagree": 0}, "mean_difference": -55.7, "mean_absolute_difference_as_percent_of_the_mean_size": 22.0, "mean_absolute_difference_in_changes_between_members_as_percent_of_their_mean_size": 2.9}, "LDA against r²SCAN+rVV10": {"on_each_member's_sign": {"agree": 2, "disagree": 0}, "on_each_pair's_order": {"agree": 1, "disagree": 0}, "mean_difference": -22.8, "mean_absolute_difference_as_percent_of_the_mean_size": 9.0, "mean_absolute_difference_in_changes_between_members_as_percent_of_their_mean_size": 237.1}, "one-shot HSE06 against r²SCAN+rVV10": {"on_each_member's_sign": {"agree": 2, "disagree": 0}, "on_each_pair's_order": {"agree": 1, "disagree": 0}, "mean_difference": -63.6, "mean_absolute_difference_as_percent_of_the_mean_size": 25.1, "mean_absolute_difference_in_changes_between_members_as_percent_of_their_mean_size": 11.4}}}, {"quantity": "the film's gap, in eV", "methods_and_checks": ["Single points, in VASP unless another code is named, on r²SCAN+rVV10 structures that the learned potential PET-MAD searched, at 0 K with static nuclei. One-shot HSE06 is HSE06's energy and levels on r²SCAN+rVV10's orbitals, without self-consistency. The crystals' ionisation energies in HSE06, one-shot or self-consistent, against 9 from photoemission on oxides and GaN: 7% off on average (our mark is 10%), and 3 are too large in size; the changes between them are 71% off (mark 50%), and 24 of 27 go the right way. This missed our marks. A search with twice the effort, from another seed, found a lower form, by over 0.02 J/m², in 0 of 40 bare films that keep their phase. The largest gain was 0.00 J/m², or 0% of their mean surface energy. The records give the forms so found, but a film with no such start may have missed as much. One-shot gaps are wider than self-consistent ones by 10% in TiO2, 32% in CeO2, and within 5% of them in our other compounds that had both."], "members": [{"member": "at its crystal's own lattice", "r²SCAN+rVV10": 4.15, "one-shot HSE06": 5.36}, {"member": "with its lattice free", "r²SCAN+rVV10": 4.13, "one-shot HSE06": 5.34}], "agreement": {"margin": 0.05, "one-shot HSE06 against r²SCAN+rVV10": {"on_each_member's_sign": {"agree": 2, "disagree": 0}, "on_each_pair's_order": {"agree": 0, "disagree": 0, "too_close_to_tell": 1}, "mean_difference": 1.21, "mean_absolute_difference_as_percent_of_the_mean_size": 29.2, "mean_absolute_difference_in_changes_between_members_as_percent_of_their_mean_size": null}}}, {"quantity": "the crystal's ionisation energy through the film's faces, as their mean, in eV", "methods_and_checks": ["Single points, in VASP unless another code is named, on r²SCAN+rVV10 structures that the learned potential PET-MAD searched, at 0 K with static nuclei. One-shot HSE06 is HSE06's energy and levels on r²SCAN+rVV10's orbitals, without self-consistency. The crystals' ionisation energies in HSE06, one-shot or self-consistent, against 9 from photoemission on oxides and GaN: 7% off on average (our mark is 10%), and 3 are too large in size; the changes between them are 71% off (mark 50%), and 24 of 27 go the right way. This missed our marks. A search with twice the effort, from another seed, found a lower form, by over 0.02 J/m², in 0 of 40 bare films that keep their phase. The largest gain was 0.00 J/m², or 0% of their mean surface energy. The records give the forms so found, but a film with no such start may have missed as much. One-shot gaps are wider than self-consistent ones by 10% in TiO2, 32% in CeO2, and within 5% of them in our other compounds that had both."], "members": [{"member": "at its crystal's own lattice", "r²SCAN+rVV10": 7.29, "one-shot HSE06": 8.03}, {"member": "with its lattice free", "r²SCAN+rVV10": 7.29, "one-shot HSE06": 8.02}], "agreement": {"margin": 0.05, "one-shot HSE06 against r²SCAN+rVV10": {"on_each_member's_sign": {"agree": 2, "disagree": 0}, "on_each_pair's_order": {"agree": 0, "disagree": 0, "too_close_to_tell": 1}, "mean_difference": 0.735, "mean_absolute_difference_as_percent_of_the_mean_size": 10.1, "mean_absolute_difference_in_changes_between_members_as_percent_of_their_mean_size": null}}}]}